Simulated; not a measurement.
{"title": "In in place of Si, by its depth in H-covered Si(001)-2×1, strained by +3.0% in its plane", "sort": "surface segregation", "process": "epitaxy on Si from the vapour, or its doping, pretreatment or contamination", "equation": "In (deep) + Si (shallow) → In (shallow) + Si (deep)", "surface": "H-covered Si(001)-2×1, strained by +3.0% in its plane: rows of dimers, eight to a cell. Each dangling bond bears H.", "series": [{"series": "surface segregation, as the dopant changes (crystal: Si; face: (001)-2×1; cover: H; strain: strained by +3.0% in its plane)", "what_changes": "the dopant", "here": "In"}, {"series": "surface segregation, as the strain changes (dopant: In; crystal: Si; face: (001)-2×1; cover: H)", "what_changes": "the strain", "here": "strained by +3.0% in its plane"}, {"series": "surface segregation, as the cover changes (dopant: In; crystal: Si; face: (001)-2×1; strain: strained by +3.0% in its plane)", "what_changes": "the cover", "here": "H"}], "method": {"slab": "The slab has 14 atomic layers, and was built, before its strain, at the bulk's r²SCAN+rVV10 lattice constants. Its lowest two layers are held, as is the underside's ending of H. The top's reconstruction and cover were chosen, and weren't tested against others. The dopant was relaxed from the lattice's sites. No other form, such as an interstitial, was searched for. For this record DFT relaxed all but the 64 held atoms of the slab's 272 (InSi₂₂₃H₄₈), in a periodic cell of 15.84 by 15.84 Å at 90° (2.51 nm²) that is 32.5 Å high.", "dft": "Plane-wave PAW DFT in our DFT code, with a cutoff of 510 eV (around which the plane waves fade out), the single k-point (0.25, 0.25), Gaussian smearing of 0.02 eV and a dipole correction. Each gas is one molecule in a box, at the same cutoff. Structures were converged on r²SCAN+rVV10's own forces, to 0.03 eV/Å unless a doubt says otherwise, by our optimiser, in which a learned potential only chooses the next point. Each energy is then a single point with a search for lower electronic states, magnetic ones included. The values in HSE06-D3(BJ), rev-vdW-DF2 and RPBE are such single points on r²SCAN+rVV10's structures, and not those methods' own minima or saddles. RPBE has no dispersion term, so can put a state that dispersion binds, as it does a large adsorbed molecule, far too high.", "search": "Each slab was relaxed by DFT from the built lattice, with no search for rebuilt forms, so a lower form may exist."}, "known_errors": ["This sort of step missed our check against measurements. Against 6 measured segregation enthalpies on Si(001) and Ge(001), r²SCAN+rVV10 was off by 0.29 eV on average (53% of their mean size), and too low in 4. On the same structures the error was 0.30 eV (53%) in HSE06-D3(BJ), 0.26 eV (47%) in rev-vdW-DF2, 0.28 eV (51%) in RPBE. Of 9 differences over 0.3 eV between those cases, r²SCAN+rVV10 had the right sign in 8, and was off by 0.39 eV (72%) on average. The references are all one laboratory's, from growth that may not have reached equilibrium, and no compound was checked.", "On our structures, mostly of non-metals, VASP's single points repeated 133 of r²SCAN+rVV10's barriers to 0.008 eV on average (1% of their mean size), and 159 reaction energies to 0.012 eV (1%). A finer k-mesh moved such values by under 0.01 eV on average (under 1%), and by 0.17 eV at most.", "Segregation energies can depend more on the k-mesh than that average, where the dopant gives a carrier. A dopant can also give its carrier to the surface's own states, and its energy then needn't have levelled off by the deep reference's layer.", "Energies are electronic ones, extrapolated to no smearing, with no zero-point, thermal or entropy terms and no spin–orbit coupling. They hold for this slab and coverage, and the slab's size wasn't varied for this case."], "values": [{"quantity": "segregation energy to the top atomic layer", "definition": "The neutral slab's energy with the In atom there, less that with it in the ninth atomic layer, so it's negative where the shallower site is favoured. There is one In atom to 251 Å² of the face, so neither state is the dilute bulk's. In a covered site the In atom starts bonded to that site's H.", "eV": {"r²SCAN+rVV10": 0.09, "HSE06-D3(BJ)": 0.15, "rev-vdW-DF2": -0.01, "RPBE": -0.07}, "agreement": "The slab's 3 methods with dispersion lie on both sides of zero, and span 0.16 eV. RPBE, without dispersion, has the opposite sign to r²SCAN+rVV10."}, {"quantity": "segregation energy to the second atomic layer", "definition": "As for the value before, at this site.", "eV": {"r²SCAN+rVV10": -0.11, "HSE06-D3(BJ)": -0.09, "rev-vdW-DF2": -0.15, "RPBE": -0.16}, "agreement": "The slab's 3 methods with dispersion agree on the sign, and span 0.06 eV, or 55% of r²SCAN+rVV10's value. RPBE, without dispersion, has the same sign as r²SCAN+rVV10."}, {"quantity": "segregation energy to the third atomic layer (between the dimer rows)", "definition": "As for the value before, at this site.", "eV": {"r²SCAN+rVV10": -0.33, "HSE06-D3(BJ)": -0.28, "rev-vdW-DF2": -0.34, "RPBE": -0.34}, "agreement": "The slab's 3 methods with dispersion agree on the sign, and span 0.06 eV, or 18% of r²SCAN+rVV10's value. RPBE, without dispersion, has the same sign as r²SCAN+rVV10."}, {"quantity": "segregation energy to the third atomic layer (under a dimer row)", "definition": "As for the value before, at this site.", "eV": {"r²SCAN+rVV10": 0.26, "HSE06-D3(BJ)": 0.28, "rev-vdW-DF2": 0.25, "RPBE": 0.25}, "agreement": "The slab's 3 methods with dispersion agree on the sign, and span 0.03 eV, or 12% of r²SCAN+rVV10's value. RPBE, without dispersion, has the same sign as r²SCAN+rVV10."}, {"quantity": "segregation energy to the fourth atomic layer (between the dimer rows)", "definition": "As for the value before, at this site.", "eV": {"r²SCAN+rVV10": -0.19, "HSE06-D3(BJ)": -0.13, "rev-vdW-DF2": -0.19, "RPBE": -0.2}, "agreement": "The slab's 3 methods with dispersion agree on the sign, and span 0.06 eV, or 32% of r²SCAN+rVV10's value. RPBE, without dispersion, has the same sign as r²SCAN+rVV10."}, {"quantity": "segregation energy to the fourth atomic layer (under a dimer row)", "definition": "As for the value before, at this site.", "eV": {"r²SCAN+rVV10": 0.22, "HSE06-D3(BJ)": 0.2, "rev-vdW-DF2": 0.21, "RPBE": 0.21}, "agreement": "The slab's 3 methods with dispersion agree on the sign, and span 0.02 eV, or 9% of r²SCAN+rVV10's value. RPBE, without dispersion, has the same sign as r²SCAN+rVV10."}, {"quantity": "segregation energy to the sixth atomic layer", "definition": "As for the value before, at this site.", "eV": {"r²SCAN+rVV10": -0.02, "HSE06-D3(BJ)": -0.02, "rev-vdW-DF2": -0.02, "RPBE": -0.02}, "agreement": "The slab's 3 methods with dispersion agree on the sign, and span 0.00 eV."}, {"quantity": "segregation energy to the top atomic layer, with that site's H gone to the gas as ½ H₂", "definition": "The energy of the slab with a bare In atom in its top layer and of half a H₂ molecule, less that of the wholly covered slab with the In atom in the ninth atomic layer.", "eV": {"r²SCAN+rVV10": -0.5, "HSE06-D3(BJ)": -0.62, "rev-vdW-DF2": -0.55, "RPBE": -0.71}, "agreement": "The slab's 3 methods with dispersion agree on the sign, and span 0.12 eV, or 24% of r²SCAN+rVV10's value. RPBE, without dispersion, has the same sign as r²SCAN+rVV10."}], "notes": ["HSE06-D3(BJ)'s values are less sure, since the program warned of the state “In in the top atomic layer”, the state “In in the third atomic layer (between the dimer rows)” and the state “In in the fourth atomic layer (between the dimer rows)” (gap may close)."], "states": {"about": "All of these are r²SCAN+rVV10's, unless a key names another method. An atom's number is its place in the cell, and a bonded neighbour is any atom within about 1.3 times the sum of the covalent radii, which at a saddle can be a mere contact. Bader's charges are left out where their basins were doubtful, and on a slab with covalent bonds between like atoms, where their signs can mislead. Löwdin's are on another scale, and are too positive by the electrons that their orbitals miss, as their mean shows. Atoms' moments are Hirshfeld's. A slab's gap and edges are those of the whole thin slab at its k-points, surface states and underside included, so they aren't the material's own. Those points omit Γ, so they can overstate even the slab's gap, and serve only to compare states. Where a molecule has no bound empty level, its LUMO is a state of its box. The dipole is the whole cell's, and is positive where its positive end is on top.", "each": [{"state": "In in the top atomic layer", "formula": "InSi₂₂₃H₄₈", "forms_relaxed_by_dft": 1, "bonded_neighbours_Å": {"In11": "H271 1.73, Si12 2.65, Si23 2.66, Si27 2.68"}, "loewdin_charges_e": {"In11": 0.13, "mean of all atoms": 0.04}, "moments_muB": {"cell": 0.97}, "gap_eV": {"r²SCAN+rVV10": 0.06, "HSE06-D3(BJ)": 0.18}, "band_edges_from_the_vacuum_eV": {"HSE06-D3(BJ)": {"highest_filled": -5.38, "lowest_empty": -5.2}}, "dipole_e_Å": -0.32, "positions_Å": "In11 8.69 7.92 24.53; Si12 11.32 7.93 24.19; Si23 8.01 5.91 22.92; Si27 8.02 9.95 22.91; H271 8.01 7.94 26.12"}, {"state": "In in the second atomic layer", "formula": "InSi₂₂₃H₄₈", "forms_relaxed_by_dft": 1, "bonded_neighbours_Å": {"In23": "Si11 2.58, Si38 2.58, Si7 2.59, Si39 2.70"}, "loewdin_charges_e": {"In23": 0.01, "mean of all atoms": 0.04}, "moments_muB": {"cell": 0.98, "Si39": 0.12}, "gap_eV": {"r²SCAN+rVV10": 0.07, "HSE06-D3(BJ)": 0.23}, "band_edges_from_the_vacuum_eV": {"HSE06-D3(BJ)": {"highest_filled": -5.29, "lowest_empty": -5.06}}, "dipole_e_Å": -0.2, "positions_Å": "Si7 8.81 3.76 24.25; Si11 8.80 8.13 24.27; In23 7.92 5.95 23.20; Si38 5.83 5.94 21.69; Si39 9.96 5.93 21.43"}, {"state": "In in the third atomic layer (between the dimer rows)", "formula": "InSi₂₂₃H₄₈", "forms_relaxed_by_dft": 1, "bonded_neighbours_Å": {"In38": "Si22 2.57, Si23 2.57, Si58 2.59, Si54 2.59"}, "loewdin_charges_e": {"In38": -0.03, "mean of all atoms": 0.04}, "gap_eV": {"r²SCAN+rVV10": 0.0, "HSE06-D3(BJ)": 0.1}, "dipole_e_Å": -0.22, "positions_Å": "Si22 3.68 5.94 23.04; Si23 8.20 5.94 23.04; In38 5.94 5.94 21.83; Si54 5.94 3.85 20.29; Si58 5.94 8.02 20.29"}, {"state": "In in the third atomic layer (under a dimer row)", "formula": "InSi₂₂₃H₄₈", "forms_relaxed_by_dft": 1, "bonded_neighbours_Å": {"In39": "Si55 2.54, Si59 2.54, Si24 2.60, Si23 2.61"}, "loewdin_charges_e": {"In39": 0.0, "mean of all atoms": 0.04}, "moments_muB": {"cell": 1.0, "In39": 0.11}, "gap_eV": {"r²SCAN+rVV10": 0.13, "HSE06-D3(BJ)": 0.34}, "band_edges_from_the_vacuum_eV": {"r²SCAN+rVV10": {"highest_filled": -5.02, "lowest_empty": -4.89}, "HSE06-D3(BJ)": {"highest_filled": -5.22, "lowest_empty": -4.88}}, "dipole_e_Å": -0.02, "positions_Å": "Si23 7.88 5.94 23.05; Si24 11.92 5.94 23.05; In39 9.90 5.94 21.41; Si55 9.90 3.79 20.06; Si59 9.90 8.09 20.06"}, {"state": "In in the fourth atomic layer (between the dimer rows)", "formula": "InSi₂₂₃H₄₈", "forms_relaxed_by_dft": 1, "bonded_neighbours_Å": {"In58": "Si42 2.57, Si74 2.57, Si75 2.57, Si38 2.57"}, "loewdin_charges_e": {"In58": -0.03, "mean of all atoms": 0.04}, "gap_eV": {"r²SCAN+rVV10": 0.03, "HSE06-D3(BJ)": 0.13}, "band_edges_from_the_vacuum_eV": {"HSE06-D3(BJ)": {"highest_filled": -5.23, "lowest_empty": -5.1}}, "dipole_e_Å": -0.09, "positions_Å": "Si38 5.94 5.79 21.83; Si42 5.94 10.05 21.83; In58 5.94 7.92 20.38; Si74 3.89 7.92 18.83; Si75 7.99 7.92 18.83"}, {"state": "In in the fourth atomic layer (under a dimer row)", "formula": "InSi₂₂₃H₄₈", "forms_relaxed_by_dft": 1, "bonded_neighbours_Å": {"In59": "Si39 2.54, Si43 2.54, Si76 2.54, Si75 2.54"}, "loewdin_charges_e": {"In59": -0.03, "mean of all atoms": 0.04}, "moments_muB": {"cell": 1.0, "In59": 0.13}, "gap_eV": {"r²SCAN+rVV10": 0.15, "HSE06-D3(BJ)": 0.37}, "band_edges_from_the_vacuum_eV": {"r²SCAN+rVV10": {"highest_filled": -4.93, "lowest_empty": -4.78}, "HSE06-D3(BJ)": {"highest_filled": -5.14, "lowest_empty": -4.77}}, "dipole_e_Å": 0.05, "positions_Å": "Si39 9.90 5.77 21.45; Si43 9.90 10.07 21.45; In59 9.90 7.92 20.10; Si75 7.68 7.92 18.85; Si76 12.11 7.92 18.85"}, {"state": "In in the sixth atomic layer", "formula": "InSi₂₂₃H₄₈", "forms_relaxed_by_dft": 1, "bonded_neighbours_Å": {"In87": "Si103 2.55, Si71 2.55, Si75 2.56, Si102 2.57"}, "loewdin_charges_e": {"In87": -0.03, "mean of all atoms": 0.04}, "moments_muB": {"cell": 1.0}, "gap_eV": {"r²SCAN+rVV10": 0.11, "HSE06-D3(BJ)": 0.28}, "band_edges_from_the_vacuum_eV": {"r²SCAN+rVV10": {"highest_filled": -4.9, "lowest_empty": -4.8}, "HSE06-D3(BJ)": {"highest_filled": -5.12, "lowest_empty": -4.84}}, "dipole_e_Å": 0.08, "positions_Å": "Si71 7.84 3.80 18.98; Si75 7.84 8.08 18.97; In87 7.89 5.94 17.58; Si102 5.77 5.94 16.14; Si103 10.04 5.94 16.21"}, {"state": "In in the ninth atomic layer", "formula": "InSi₂₂₃H₄₈", "forms_relaxed_by_dft": 1, "bonded_neighbours_Å": {"In139": "Si123 2.55, Si155 2.55, Si151 2.55, Si122 2.56"}, "loewdin_charges_e": {"In139": -0.03, "mean of all atoms": 0.04}, "moments_muB": {"cell": 1.0}, "gap_eV": {"r²SCAN+rVV10": 0.1, "HSE06-D3(BJ)": 0.26}, "band_edges_from_the_vacuum_eV": {"HSE06-D3(BJ)": {"highest_filled": -5.09, "lowest_empty": -4.83}}, "dipole_e_Å": 0.19, "positions_Å": "Si122 5.78 7.92 14.96; Si123 10.06 7.92 15.02; In139 7.95 7.92 13.60; Si151 7.92 5.78 12.20; Si155 7.92 10.05 12.20"}, {"state": "In in the top atomic layer, without that site's H", "formula": "InSi₂₂₃H₄₇", "forms_relaxed_by_dft": 1, "bonded_neighbours_Å": {"In11": "Si27 2.56, Si23 2.56, Si12 2.61"}, "loewdin_charges_e": {"In11": 0.24, "mean of all atoms": 0.04}, "gap_eV": {"r²SCAN+rVV10": 1.05, "HSE06-D3(BJ)": 1.47}, "band_edges_from_the_vacuum_eV": {"r²SCAN+rVV10": {"highest_filled": -4.89, "lowest_empty": -3.84}, "HSE06-D3(BJ)": {"highest_filled": -5.1, "lowest_empty": -3.62}}, "dipole_e_Å": 0.26, "positions_Å": "In11 8.82 7.92 24.03; Si12 11.43 7.92 24.18; Si23 7.97 5.77 22.92; Si27 7.97 10.06 22.92"}, {"state": "H₂ in the gas", "formula": "H₂", "bonded_neighbours_Å": {"H1": "H2 0.74"}, "loewdin_charges_e": {"H1": 0.04, "mean of all atoms": 0.04}, "homo_lumo_gap_eV": {"r²SCAN+rVV10": 10.91, "HSE06-D3(BJ)": 11.48}}]}, "run_times": ["a run of our DFT code that needed more memory, 8 runs (272 atoms): 379 to 1,487 s each on 16 vCPUs (AMD EPYC, Intel Xeon).", "r²SCAN+rVV10 relaxation in our DFT code, with the learned potential PET-MAD choosing the steps, 8 runs (272 atoms): 320 to 708 s each on 32 vCPUs (AMD EPYC, Intel Xeon).", "r²SCAN+rVV10 single point in our DFT code, with a search for lower electronic states, 9 runs (271 to 272 atoms): 352 to 1,239 s each on 16 vCPUs (AMD EPYC, Intel Xeon).", "r²SCAN+rVV10 relaxation in our DFT code, with the learned potential PET-MAD choosing the steps (271 atoms): 109 s on 16 vCPUs (AMD EPYC).", "r²SCAN+rVV10 relaxation of a molecule in our DFT code, with the learned potential PET-MAD choosing the steps (2 atoms): 15 s on 8 vCPUs (AMD EPYC).", "r²SCAN+rVV10 single point of a molecule in our DFT code, with a search for lower electronic states (2 atoms): 18 s on 8 vCPUs (AMD EPYC).", "rev-vdW-DF2 single point in our DFT code, with a search for lower electronic states, 9 runs (271 to 272 atoms): 156 to 807 s each on 16 vCPUs (AMD EPYC, Intel Xeon).", "RPBE single point in our DFT code, with a search for lower electronic states, 9 runs (271 to 272 atoms): 152 to 1,084 s each on 16 vCPUs (AMD EPYC, Intel Xeon).", "HSE06-D3(BJ) single point in our DFT code, with a search for lower electronic states, 9 runs (271 to 272 atoms): 36 to 51 s each on one H100.", "rev-vdW-DF2 single point of a molecule in our DFT code, with a search for lower electronic states (2 atoms): 9 s on 8 vCPUs (AMD EPYC).", "RPBE single point of a molecule in our DFT code, with a search for lower electronic states (2 atoms): 6 s on 8 vCPUs (AMD EPYC).", "HSE06-D3(BJ) single point of a molecule in our DFT code, with a search for lower electronic states (2 atoms): 9 s on 8 vCPUs (AMD EPYC).", "ωB97M-V single point of a molecule in our DFT code, with a search for lower electronic states (2 atoms): 22 s on 8 vCPUs (AMD EPYC)."]}